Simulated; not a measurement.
{"formula": "HfFe2Si2", "space_group": "I4/mmm", "property": "relaxed structure and formation energy", "method": {"name": "r²SCAN", "program": "dft", "known_error": "On magnetic metals in our tests, it missed measured formation enthalpies by 0.08 eV per atom and volumes by 2% on average. Its competing phases and elements may have used any of our builds. Put on one zero, their energies agreed within 0.13 meV per atom in nine of ten, but about one magnetic run in fifty ended in another state."}, "notes": ["A learned potential took the relaxation's first steps, and DFT finished it. No distortion of lower symmetry was looked for, except any that an order of spins or orbitals brings, so the crystal may be unstable against one.", "The values with spin–orbit coupling rest on a further run, with no atom moved and the spins started along c. All the others leave it out.", "The hull is built from a list of measured and predicted phases of these elements, in the same method. Most of those were relaxed by a learned potential and then loosely by DFT, which in a few left the potential's cell as it was.", "In our tests the cohesive energies of 22 transition metals missed by 0.4 eV per atom on average, and a compound carries its elements' errors in proportion.", "The states at the Fermi level are averaged over about 0.1 eV.", "The formation energy is relative to hcp Hf, ferromagnetic bcc Fe and diamond Si.", "r²SCAN puts the magnetic metals Cr, Fe and Co too low in energy beside many of their compounds, so one that has been made can seem unstable, most of all where that element is among its competing phases. In our tests, the formation energies of CoSb, Co₂P, Zr₂Co, HfCo₂, FeGe, FeSi and Cr₃Si lay about 0.1 to 0.2 eV per atom above measured ones, but those of Pt's alloys with Cr or Fe (CrPt₃, FePt, FePt₃ and Fe₃Pt) lay about as far below.", "r²SCAN can give a metal moments that are too large, or that the real one lacks, and can choose the wrong order."], "caution": "Some of these results are doubtful; see the notes after them.", "values": {"formation_energy_eV_per_atom": -0.495, "energy_above_hull_meV_per_atom": 40, "cohesive_energy_eV_per_atom": 5.5, "band_gap_eV": 0.0, "states_at_fermi_level_per_eV_per_atom": 0.26, "unenhanced_sommerfeld_coefficient_mJ_per_K2_per_mol_of_atoms": 0.6, "density_g_per_cm3": 8.21, "volume_Å3_per_atom": 14.01, "magnetic_order": "antiferromagnetic", "kind_of_order_is_decided_in_this_method": true, "net_moment_μB_per_formula_unit": 0.0, "formation_energy_with_spin_orbit_eV_per_atom": -0.493, "band_gap_with_spin_orbit_eV": 0.0, "states_at_fermi_level_with_spin_orbit_per_eV_per_atom": 0.26, "dimensions_of_bonding": 3, "is_polar": false, "nearest_neighbours_Å": {"Si–Si": 2.28, "Fe–Si": 2.36, "Hf–Si": 2.82}, "neighbours": {"Hf": "8 Si at 2.82 Å, 8 Fe at 3.20 Å and 4 Hf at 3.65 Å", "Fe": "4 Si at 2.36 Å, 4 Fe at 2.58 Å and 4 Hf at 3.20 Å", "Si": "1 Si at 2.28 Å, 4 Fe at 2.36 Å and 4 Hf at 2.82 Å"}, "lowest_mixture_of_other_formulas": [{"formula": "HfFeSi", "space_group": "Pnma", "share_of_atoms": 0.6, "formation_energy_eV_per_atom": -0.685, "structure_is_from": "our own calculations"}, {"formula": "FeSi", "space_group": "P2_13", "share_of_atoms": 0.4, "formation_energy_eV_per_atom": -0.276, "structure_is_from": "the Materials Project"}], "energy_above_that_mixture_meV_per_atom": 26}, "structure": {"cell": {"a": 3.646, "c": 10.54}, "sites": [["Hf", "2a", 0, 0, 0], ["Fe", "4d", 0, 0.5, 0.25], ["Si", "4e", 0, 0, 0.3919]], "relaxed_in": "r²SCAN", "before_relaxation": {"source": "a calculated one from the Open Quantum Materials Database", "space_group": "I4/mmm", "cell": {"a": 3.83, "c": 9.231}, "sites": [["Hf", "2a", 0, 0, 0], ["Fe", "4d", 0, 0.5, 0.25], ["Si", "4e", 0, 0, 0.3727]]}}, "notes_on_the_results": {"notes": ["The crystal's relaxation moved far from the starting structure.", "The crystal lies 40 meV per atom above another structure of this formula, one from the Materials Project in space group Pbcm. That structure has a formation energy of −0.535 eV per atom and 13.1 Å³ per atom, and is listed with 20 atoms in its primitive cell. On its own mesh of k-points, that structure's gap is zero in r²SCAN. The Materials Project or the COD lists a sample in that space group.", "Its electrons could fill whole bands, but these overlap the next by at least 1.18 eV."]}, "run_times": {"relaxation_and_ground_state": ["The learned potential PET-OMat, first guess at the structure, which DFT may not use (5 atoms): 13 s on 4 vCPUs (AMD EPYC).", "r²SCAN single point, 28 runs: from 6 s (5 atoms, 512 k-points, light settings) to 31 s (10 atoms, 256 k-points, spin-polarised, light settings) on 4 vCPUs, summing to 7.2 min.", "r²SCAN single point, 4 runs (10 atoms, spin-polarised): from 7 s to 14 s (both of those: 256 k-points, light settings) on 16 vCPUs (AMD EPYC), summing to 45 s.", "r²SCAN relaxation, 5 runs (5 atoms): from 12 s (576 k-points, spin-polarised, 5 steps) to 28 s (512 k-points, spin-polarised, 7 steps) on 4 vCPUs, summing to 1.7 min.", "r²SCAN relaxation, 8 runs: from 5 s (5 atoms, 1,600 k-points, 4 steps) to 23 s (10 atoms, 300 k-points, spin-polarised, 7 steps) on 16 vCPUs, summing to 1.8 min.", "r²SCAN single point with band energies (10 atoms, 600 k-points, bands at 164 k-points, spin-polarised): 18 s on 16 vCPUs (AMD EPYC).", "r²SCAN single point with density of states (10 atoms, 128 k-points, 1,024-point k-mesh for the density of states, spin-polarised): 12 s on 16 vCPUs (AMD EPYC).", "r²SCAN+SOC single point with density of states (10 atoms, 128 k-points, 1,024-point k-mesh for the density of states): 26 s on 16 vCPUs (AMD EPYC).", "Together these used 92 vCPU-minutes."]}}